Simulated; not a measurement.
{"formula": "TaIrSi", "space_group": "Pnma", "property": "band gap", "method": {"name": "HSE06, without phonons or spin–orbit coupling, but for the values that name the coupling", "program": "dft", "known_error": "In our tests HSE06 closed several narrow gaps, of up to 0.3 eV, and an optical one of 0.75 eV. A zero can also be false where the real crystal has a lower symmetry."}, "structure": {"cell": {"a": 6.401, "b": 3.78, "c": 7.276}, "sites": [["Ta", "4c", 0.024, 0.25, 0.1715], ["Ir", "4c", 0.145, 0.25, 0.5654], ["Si", "4c", 0.2685, 0.25, 0.8758]], "relaxed_in": "r²SCAN", "starting_structure": "a measured one from the Crystallography Open Database"}, "values": {"band_gap_eV": 0.0, "band_gap_with_spin_orbit_eV": 0.0}, "ground_state": {"method": "r²SCAN", "program": "dft", "energy_above_hull_meV_per_atom": 0, "band_gap_eV": 0.0, "band_gap_with_spin_orbit_eV": 0.0, "magnetic_order": "none"}, "notes_on_the_results": {"notes": ["The valence and conduction bands overlap, by at least 0.63 eV.", "When HSE06 is made self-consistent with spin–orbit coupling, any gap is still under 0.05 eV."]}, "run_times": {"this_property": ["HSE06 single point with band energies (12 atoms, 108 k-points, bands at 8 k-points): 2.1 min on 16 vCPUs (AMD EPYC).", "HSE06+SOC single point with band energies (12 atoms, 108 k-points, bands at 2 k-points): 5.0 min on 32 vCPUs (AMD EPYC).", "Together these used 3.2 vCPU-hours."]}}